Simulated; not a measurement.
{"film": "amorphous In–Ga–Zn oxide (In:Ga:Zn = 1:1:2)", "defect": "two H in an oxygen vacancy", "method": "Plane-wave PAW DFT in VASP 6.6.1, with the potentials In_d, Ga_d_GW, Zn, O and H, at 450 eV, in a periodic amorphous cell of about 72 metal atoms, made self-consistent at the one k-point (¼, ¼, ¼). Each run begins with a rough one in PBEsol, which in a charged cell gives a BRMIX warning, as it starts from neutral atoms. Every run is a single point at a structure that r²SCAN relaxed in our DFT code, in a cell that a learned potential had quenched. A defect's structure is a minimum from a search about one site. It needn't be the lowest there, nor its charge the stable one. The cell has one defect for about 100 O, and a uniform background cancels any charge. Its O are matched to the perfect film's by the least movement, which also names any vacant site, and a distance from the defect is from the nearest of that site and its H. r²SCAN and LAK are meta-GGAs, and HSE06 is a screened hybrid. A quadrupole coupling, as NMR sees it, is C_Q = eQV_zz/h, where V_zz is the largest principal value in size of the electric field gradient at the nucleus, with the atoms at rest and no spin. η is that tensor's asymmetry, from 0 to 1, and near 1 the sign of C_Q means little. Q is 2.85783 for ²H, −25.58 for ¹⁷O, 772 for ¹¹⁵In, 107 for ⁷¹Ga and 122 for ⁶⁷Zn, in mb (Pyykkö, Mol. Phys. 116, 1328, 2018), the last good to 8%. The cores are frozen, so their polarisation is left out. The atoms described are any H, any hydroxyl's O, the nearest metal to any H on metal and, where electrons are trapped, the nearby metal or pair of metals whose spheres gain most s electrons in r²SCAN. Beside an H, those must also match the metals that hold the electrons in our DFT code. If that leaves no O or no metal, the most changed one is added, which is that within 4 Å whose 1s level the defect moves most, up or down. In, Ga and Zn count as bonded to O within 2.65, 2.35 and 2.5 Å, and to H within 2.45, 2.2 and 2.25, and H to O within 1.3.", "film's_making": "The film is modelled by 8 cubic, periodic and stoichiometric cells of 162 atoms, with no surface and no hydrogen of their own. A learned potential cooled each from a melt, at 30 K/ps from 1,900 to 700 K, at no pressure. Most compositions were cooled more slowly, but those like this one then tend to crystallise. r²SCAN relaxed the cells to zero pressure, though a cube keeps a shear stress of about 1 GPa, and aged them: it put a vacancy (neutral, and +2) or a proton at each O, or a hydride beside each metal atom, relaxed, undid that and relaxed again, and kept any form that was over 0.04 eV lower with no O–O or metal–metal bond. A wider search can still find lower ones. A sputtered or ALD film isn't made so, and its structure may differ.", "known_errors": "Against PySCF's r²SCAN with all electrons in 11 small molecules, the gradients at In, Ga and Zn were on average 10 to 12% too small with the usual potentials, and 2 to 4% with semicore ones, which free the next s and p shells. With either they were about 4% too small at O, and 3% too large at H. In four cells of amorphous InGaZnO₄, semicore potentials raised In's by 10%, Ga's by 9% and Zn's by 4%. No value here is corrected for that. In five defects' cells with the usual potentials, a cutoff of 600 eV or four k-points moved an element's in r²SCAN by under 1% on average. No larger cell was tried, and no second code has repeated a film.", "lab_check": "Against seven measured couplings of Zn, Ga and O in crystalline oxides and hydroxides, r²SCAN's median miss was 20%, which misses our bar of 15%, LAK's 20% and HSE06's 18%. r²SCAN's were 20 to 26% too small at three Ga, 43% at the one Zn, and up to 17% too large at three O. With semicore potentials, which we tried afterwards, its median miss was 18%. We found none at In or H, or in a film.", "series": "Quadrupole couplings: pairs of H in oxygen vacancies in amorphous In–Ga–Zn oxide (In:Ga:Zn = 1:1:2)", "cell": {"name": "cell 2, site 126", "atoms_with_no_defect": "In18 Ga18 Zn36 O90", "side_Å": 12.79, "film's_density_g/cm³": 5.67}, "charge": "+2", "hydrogen_is": "one H on metal and a hydroxyl", "metals_about_the_vacant_site_in_the_perfect_film": "In3Zn", "atoms_within_4_Å_of_the_defect_or_described_below,_by_their_numbers_in_this_cell,_xyz_in_Å": "the vacant site: -0.07 0.26 -0.17; H 161: 0.00 0.00 0.00; H 162: -1.38 -2.85 1.24; O 80: -2.03 -2.20 1.56; Zn 58: 1.29 -0.37 1.07; O 75: -0.54 -4.66 1.09; In 3: 0.81 -0.66 -1.77; In 2: -2.23 -0.18 0.43; Zn 68: -3.39 -3.73 1.97; Ga 25: 0.82 -3.63 0.46; O 96: -0.65 0.52 -2.71; O 131: 0.15 -2.48 -0.86; O 94: -2.09 1.98 -0.23; In 1: 0.06 -1.84 3.39; O 137: 0.67 0.40 2.68; O 102: 1.34 -2.35 1.74; In 4: -1.62 -3.27 -1.59; In 17: -0.95 2.44 -1.84; O 77: 3.02 -0.10 0.38; O 141: -0.43 -3.80 4.00; O 119: -2.48 -1.29 -1.34; Zn 60: -0.53 -5.43 2.94; O 158: -3.26 -5.42 0.84; O 122: 2.26 0.63 -2.45; O 144: 1.05 3.07 -1.49; Zn 61: -1.54 -6.06 0.09; O 132: -2.73 0.70 2.27; O 100: -5.03 -3.01 1.04; O 99: -1.46 -0.71 4.23; O 107: -3.66 -3.84 -1.49; O 106: -3.70 -4.35 3.75; Zn 64: -2.00 -0.68 -3.23; Zn 70: -3.32 -0.69 3.70; In 5: -4.50 -2.04 -0.84; O 117: -1.41 -5.35 -1.76; Zn 41: -1.72 3.60 1.18; In 15: -1.14 1.41 3.57", "nuclei": [{"nucleus": "²H of atom 161", "is": "an H on metal", "neighbours_(and_how_many_O_each_metal_has)": "Zn at 1.72 Å (3 O), In at 2.06 Å (4 O), In at 2.28 Å (5 O); nearest O at 2.63 and 2.79 Å", "C_Q_MHz": {"r²SCAN": -0.032, "LAK": -0.034, "HSE06": -0.034}, "η": {"r²SCAN": 0.86, "LAK": 0.82, "HSE06": 0.85}}, {"nucleus": "²H of atom 162", "is": "a hydroxyl's H", "neighbours_(and_how_many_O_each_metal_has)": "nearest O at 0.975 and 2.00 Å; its O has Zn at 2.09 Å (4 O), In at 2.32 Å (5 O)", "C_Q_MHz": {"r²SCAN": 0.273, "LAK": 0.273, "HSE06": 0.275}, "η": {"r²SCAN": 0.03, "LAK": 0.03, "HSE06": 0.03}}, {"nucleus": "¹⁷O of atom 80", "is": "a hydroxyl's O", "neighbours_(and_how_many_O_each_metal_has)": "Zn at 2.09 Å (4 O), In at 2.32 Å (5 O); H at 0.975 Å", "from_the_defect_Å": 0.98, "in_the_perfect_film": "Zn at 2.01 Å (4 O), Zn at 2.09 Å (4 O), In at 2.26 Å (6 O), In at 2.37 Å (6 O)", "moved_from_there_Å": 0.35, "in_the_perfect_film_in_r²SCAN": {"C_Q_MHz": -2.8, "η": 0.58}, "C_Q_MHz": {"r²SCAN": -5.52, "LAK": -5.8, "HSE06": -5.62}, "η": {"r²SCAN": 0.89, "LAK": 0.81, "HSE06": 0.89}}, {"nucleus": "⁶⁷Zn of atom 58", "is": "the nearest metal to an H on metal", "neighbours": "O at 1.88, 1.88 and 2.09 Å; H at 1.72 Å; nearest metal In at 2.90 Å", "from_the_defect_Å": 1.72, "in_the_perfect_film": "O at 1.88, 1.89, 1.97 and 2.14 Å; nearest metal In at 3.04 Å", "moved_from_there_Å": 0.11, "in_the_perfect_film_in_r²SCAN": {"C_Q_MHz": 25.0, "η": 0.97}, "C_Q_MHz": {"r²SCAN": -24.5, "LAK": -24.6, "HSE06": -25.6}, "η": {"r²SCAN": 0.32, "LAK": 0.34, "HSE06": 0.36}}], "other_atoms_within_4_Å": {"columns": "the atom (and its neighbours), its distance from the defect in Å, C_Q in MHz in the perfect film in r²SCAN, the same here in r²SCAN, LAK and HSE06, and η here in r²SCAN", "rows": ["O 75 (GaZn2) 2.00 4.42 -4.08 -3.84 -4.27 0.71", "In 3 (4 O and 1 H, was 5 O) 2.05 289 226 224 240 0.49", "In 2 (5 O and 1 H, was 6 O) 2.28 191 -278 -277 -296 0.31", "Zn 68 (4 O) 2.31 18.8 -16.4 -16.6 -17.0 0.51", "Ga 25 (4 O) 2.46 12.7 -15.0 -15.1 -15.9 0.93", "O 96 (In2Zn2) 2.62 2.16 2.73 2.60 2.85 0.06", "O 131 (In2Ga) 2.62 5.67 5.94 5.58 6.14 0.44", "O 94 (In2Zn2) 2.66 -2.19 -3.36 -3.09 -3.65 0.65", "In 1 (5 O, was 6 O) 2.78 -110 -124 -126 -131 0.61", "O 137 (In3Zn) 2.79 3.91 3.13 2.90 3.30 0.42", "O 102 (InGaZn2) 2.81 2.02 -2.30 -2.16 -2.46 0.57", "In 4 (5 O) 2.87 329 280 278 295 0.53", "In 17 (4 O, was 5 O) 2.88 -219 -382 -378 -409 0.53", "O 77 (GaZn2, was InGaZn2) 3.04 2.50 2.90 2.74 3.00 0.73", "O 141 (InGaZn) 3.07 5.65 5.91 5.49 6.14 0.23", "O 119 (In3Zn) 3.09 -1.02 -2.28 -2.09 -2.42 0.42", "Zn 60 (4 O) 3.21 10.1 11.1 11.4 -11.4 0.97", "O 158 (GaZn3) 3.21 2.54 -2.26 -2.18 -2.30 0.97", "O 122 (In3) 3.28 2.70 3.15 2.86 3.36 0.53", "O 144 (In3Ga) 3.31 1.63 2.05 1.86 2.16 0.48", "Zn 61 (4 O) 3.41 -13.3 -12.7 -13.0 -13.3 0.21", "O 132 (In2Zn2) 3.62 -1.71 2.32 2.16 2.47 0.41", "O 100 (InZn3) 3.66 1.69 1.87 1.80 1.94 0.14", "O 99 (In2Zn2) 3.68 -1.50 -2.41 -2.24 -2.56 0.18", "O 107 (In2GaZn) 3.69 3.10 3.34 3.01 3.58 0.74", "O 106 (GaZn2) 3.73 4.85 4.51 4.22 4.66 0.90", "Zn 64 (4 O) 3.73 -40.1 -36.6 -36.7 -38.4 0.69", "Zn 70 (4 O) 3.81 -24.4 -29.3 -29.6 -30.8 0.69", "In 5 (5 O) 3.83 132 179 177 188 0.62", "O 117 (In2Zn2) 3.90 -2.08 -1.99 -1.84 -2.16 0.97", "Zn 41 (4 O) 3.96 19.7 25.5 25.9 26.1 0.65", "In 15 (6 O) 4.00 -216 192 190 202 0.78"]}, "run_times": ["r²SCAN ground state, with core levels and field gradients, in VASP, 2 runs (162 to 163 atoms): 608 to 698 s each on 16 vCPUs (AMD EPYC).", "LAK ground state, with core levels and field gradients, in VASP (163 atoms): 709 s on 16 vCPUs (AMD EPYC).", "HSE06 ground state, with core levels and field gradients, in VASP (163 atoms): 4,106 s on 16 vCPUs (AMD EPYC)."]}